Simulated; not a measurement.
{"property": "binding energies and charge levels of a defect pair", "host": "β-Ga₂O₃", "formula": "Ga2O3", "space_group": "C2/m", "defect": "Hf on a site of Ga next to Zn on a site of Ga", "symbol": "Hf_Ga–Zn_Ga", "method": "The defects' values and the gaps are calculated by DFT, and not measured. The main ones are the hybrid HSE06's, with PBE0's and r²SCAN's beside them where those were obtained. The program is the DFT code, a plane-wave PAW code, at 420 eV, with one mean-value k-point in each supercell. In every functional the cell is held at r²SCAN's lattice, and the host's sites and the distances between them are r²SCAN's. At each charge r²SCAN relaxed many starts in the small cell (sites, bonds made or broken, spins and random moves), and the best of those in the main cell. HSE06 then relaxed the best few at the charges that might be stable, with further starts where a carrier might settle on one atom. PBE0, whose gap is wider, relaxed HSE06's lowest states again. Charged cells have Kumagai and Oba's correction (Phys. Rev. B 89, 195205), by our own code, with the static permittivity. Band edges are the perfect crystal's in the same functional, a hybrid's from a coarse mesh plus r²SCAN's change to a fine one, and they aren't shifted to the measured gap. As a check of the size, r²SCAN's lowest structures were relaxed again in the large cell. There is no spin–orbit coupling, dispersion term or vibrational energy. Each run's spin is collinear and fixed. Open shells with no net spin were tried only on dangling bonds in a covalent crystal, or where some moments had turned over by themselves. Holes on separate anions were mostly tried only with parallel spins, so their net spin is undecided.", "known_error": "Against 60 measured levels of pairs, most of them in Si and none a deep one in an oxide, this method's HSE06 missed by 0.09 eV on average and by at most 0.42, so close levels or spins may be in the wrong order, and 14 of the 60 came out metastable or at or beyond a band's edge. Against 18 measured binding energies HSE06 missed by 0.21 eV on average and by at most 0.74, nearly always binding too strongly. Other functionals' values weren't checked against measurements. Levels in wide-gap oxides and nitrides are probably less sure, since they move with the share of exact exchange. The large cell moved about 95% of r²SCAN's levels and bindings by 0.09 eV or less, though it tends to move a layered host's further. Searching 61 defects again, with three times the random moves, found a lower state in HSE06 for 5 of them, by 0.2 to 0.5 eV, and at 7 of 183 stable charges.", "definitions": "The two parts are nearest neighbours of their kinds of site, and an interstitial lies beside its partner or on an atom beside it. A binding energy is the separate parts' energy less the pair's, so it's positive where they attract. At a fixed charge the parts share it in the cheapest way that their counted states allow, which may leave a hole (h⁺) or an electron (e⁻) to the crystal. At a given Fermi level each has its own stable charge, and electrons come and go at that level. A neutral defect is the lowest of its neutral state and its charged ones with their carriers given to the crystal, at the band's edge or self-trapped. Each charge has the lowest sites, shape and spin that were found for it, so a level may join states on unlike sites. Levels are thermodynamic. Stable charges, structures and unlabelled values are HSE06's. A level at or just beyond an edge is of a localised state, and may lie inside the real gap, above all where HSE06's is too narrow. Another functional's values are for the same charges, from its own valence band, and may lie outside its own gap. They're left out where no such state was obtained in it, or its lowest isn't counted. A state isn't counted if a carrier has over 30% of its weight spread on the far half of the atoms, so shallow, hydrogen-like levels are missing, and such a donor or acceptor shows as charged across the gap. Nor is one in which the host breaks down at an extreme charge, by joining its anions with more holes than the parts bring or by further atoms leaving their sites, though most that have a milder charge's shape do count, as do most pairs with v_O at +2. Such states weren't searched in full. A state's energy is its cell's less the perfect cell's, with its electrons exchanged at the valence band's top and no reservoir for its atoms. Its nearest atoms are in Å from its middle. An atom's moment is the spin in its share of the cell, which can be a neighbour's dangling bond's. A small v is a vacancy.", "band_gap_eV": {"HSE06": 4.18, "PBE0": 4.9, "r2SCAN": 3.03}, "binding_energies": {"at_fixed_charge": [{"reaction": "Hf_Ga(+1) + Zn_Ga(0) → Hf_Ga–Zn_Ga(+1)", "binding_eV": {"HSE06": 0.16, "PBE0": 0.16, "r2SCAN": 0.14, "r2SCAN_in_the_large_cell": 0.14}}, {"reaction": "Hf_Ga(+1) + Zn_Ga(-1) → Hf_Ga–Zn_Ga(0)", "binding_eV": {"HSE06": 0.56, "PBE0": 0.56, "r2SCAN": 0.56, "r2SCAN_in_the_large_cell": 0.55}}], "by_fermi_level_in_HSE06": [{"fermi_level": "the host's own trapped hole's", "reaction": "Hf_Ga(+1) + Zn_Ga(+1) + e⁻ → Hf_Ga–Zn_Ga(+1)", "binding_eV": {"HSE06": -0.27}}, {"fermi_level": "mid-gap", "reaction": "Hf_Ga(+1) + Zn_Ga(-1) → Hf_Ga–Zn_Ga(0)", "binding_eV": {"HSE06": 0.56}}, {"fermi_level": "the conduction band's bottom", "reaction": "Hf_Ga(+1) + Zn_Ga(-1) → Hf_Ga–Zn_Ga(0)", "binding_eV": {"HSE06": 0.56}}], "between_neutral_defects_in_HSE06": {"binding_eV": {"HSE06": 3.76}, "with_their_carriers_in_the_crystal": ["Hf_Ga(+1)"]}}, "stable_charges_in_HSE06": [1, 0], "charge_transition_levels": [{"transition": "(+1/0)", "above_valence_band_eV": {"HSE06": 0.58, "PBE0": 0.96, "r2SCAN": -0.02, "r2SCAN_in_the_large_cell": 0.0}, "below_conduction_band_in_HSE06_eV": 3.6}], "parts_alone": {"Hf_Ga": {"stable_charges_in_HSE06": [1], "charge_transition_levels": []}, "Zn_Ga": {"stable_charges_in_HSE06": [1, 0, -1], "charge_transition_levels": [{"transition": "(+1/0)", "above_valence_band_eV": {"HSE06": 0.67, "PBE0": 1.05, "r2SCAN": -0.02, "r2SCAN_in_the_large_cell": -0.01}, "below_conduction_band_in_HSE06_eV": 3.51}, {"transition": "(0/-1)", "above_valence_band_eV": {"HSE06": 0.98, "PBE0": 1.36, "r2SCAN": 0.4, "r2SCAN_in_the_large_cell": 0.41}, "below_conduction_band_in_HSE06_eV": 3.21}]}}, "states": [{"method": "HSE06", "charge": 1, "stable_for_fermi_levels_eV": [0.0, 0.58], "net_spin_μB": 1, "structure": "One Hf lies on a 6-fold site of Ga, with 6 O at 1.97 to 2.18 Å. One Zn lies on a 4-fold site of Ga, with 4 O at 1.90 to 1.98 Å. Those two atoms are 3.28 Å apart. Its largest moments, in μB, are 0.69 on O and 0.26 on O.", "energy_eV": {"HSE06": -11477.393}, "of_which_Kumagai_Oba_correction_eV": 0.281, "nearest_atoms": ["Hf 0.02 -0.74 1.47", "Zn -0.02 0.74 -1.47", "O 1.36 0.77 -2.77", "O -1.12 -0.82 -1.61", "O 0.39 0.88 0.40", "O -1.07 2.37 -1.88", "O 0.38 -2.36 0.33", "O -1.99 -0.75 1.20", "O 1.98 -0.76 2.24", "O -0.13 0.79 3.01", "O -0.13 -2.29 2.99", "O -0.53 2.29 -4.19"], "next_state_found": {"method": "HSE06", "higher_by_eV": {"HSE06": 0.1}, "net_spin_μB": 1, "structure": "One Hf lies on a 6-fold site of Ga, with 6 O at 1.98 to 2.19 Å. One Zn lies on a 6-fold site of Ga, with 6 O at 1.98 to 2.15 Å. Those two atoms are 3.03 Å apart. Its largest moments, in μB, are 0.86 on O."}}, {"method": "HSE06", "charge": 0, "stable_for_fermi_levels_eV": [0.58, 4.18], "net_spin_μB": 0, "structure": "One Hf lies on a 6-fold site of Ga, with 6 O at 1.97 to 2.19 Å. One Zn lies on a 6-fold site of Ga, with 6 O at 1.99 to 2.30 Å. Those two atoms are 3.09 Å apart.", "energy_eV": {"HSE06": -11476.809}, "of_which_Kumagai_Oba_correction_eV": 0, "nearest_atoms": ["Hf -0.01 1.54 0.00", "Zn 0.01 -1.54 0.00", "O 0.42 0.09 -1.25", "O 0.43 -3.10 -1.17", "O -1.97 -1.43 -0.32", "O -2.02 1.59 -0.32", "O 0.33 3.19 -1.16", "O -0.14 0.15 1.55", "O 1.95 -1.43 0.80", "O 1.98 1.62 0.73", "O -0.14 -3.07 1.49", "O -0.15 3.16 1.48"], "next_state_found": {"method": "HSE06", "higher_by_eV": {"HSE06": 0.07}, "net_spin_μB": 0, "structure": "One Hf lies on a 6-fold site of Ga, with 6 O at 1.96 to 2.20 Å. One Zn lies on a 4-fold site of Ga, with 4 O at 1.90 to 1.96 Å. Those two atoms are 3.32 Å apart."}}], "search": {"charges_tried": [-2, -1, 0, 1, 2], "r2SCAN_relaxations_in_the_small_cell": 339, "r2SCAN_relaxations_in_the_main_cell": 21, "HSE06_relaxations": 15}, "host_crystal": {"lattice": "relaxed in r²SCAN", "primitive_cell_Å": ["0.0000 3.0389 0.0000", "-1.3883 0.0000 5.6397", "6.1273 -1.5195 0.0024"], "atoms_Å": ["Ga 0.7000 0.0000 1.6630", "Ga 4.0390 1.5195 3.9792", "Ga 3.9246 0.0000 1.0480", "Ga 0.8144 1.5195 4.5941", "O 1.1667 0.0000 3.4363", "O 3.5723 1.5195 2.2059", "O 2.0360 0.0000 0.3591", "O 2.7030 1.5195 5.2830", "O 5.0319 0.0000 4.2674", "O -0.2929 1.5195 1.3748"], "static_permittivity_in_r2SCAN_xx_yy_zz": [10.2, 10.4, 12.2], "supercells": {"small": {"atoms": 80, "nearest_image_Å": 9.5}, "main": {"atoms": 170, "nearest_image_Å": 12.6, "matrix": [[-2, -2, -1], [-4, 1, 0], [1, -1, -2]], "k_point": [0.23, -0.188, -0.083]}, "large": {"atoms": 340, "nearest_image_Å": 16.3}}}, "notes_on_the_results": {"notes_with_values_in_HSE06_unless_they_name_another_method": ["In HSE06 the host traps a hole by itself, 0.24 eV from the band's edge, so a further one that a defect holds no more than 0.05 eV deeper isn't counted."]}, "run_times": ["search of many r²SCAN relaxations, four at a time, in the small cell, 8 runs (80 atoms): 769 to 1,937 s each on 16 vCPUs (AMD EPYC).", "r²SCAN relaxation, in the main cell, 22 runs: 52 to 531 s each on 8 vCPUs (AMD EPYC).", "HSE06 band edges, in the primitive cell (10 atoms): 16 s on 32 vCPUs (AMD EPYC).", "r²SCAN band edges, in the primitive cell, 2 runs (10 atoms): 4 to 44 s each on 32 vCPUs (AMD EPYC).", "HSE06 relaxation, in the main cell, 16 runs: 7 to 24 s each on one H100.", "r²SCAN relaxation, in the large cell: 58 s on 32 vCPUs (AMD EPYC).", "r²SCAN relaxation, in the large cell, 3 runs: 7 to 15 s each on one H100.", "PBE0 relaxation, in the main cell, 4 runs: 7 to 10 s each on one H100.", "PBE0 band edges, in the primitive cell (10 atoms): 13 s on 32 vCPUs (AMD EPYC)."]}